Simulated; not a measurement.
{"formula": "CrOCl", "space_group": "Pmmn", "property": "relaxed structure and ground state", "method": {"name": "revPBE+D3", "program": "dft", "in_general": "The crystal is relaxed with density functional theory in a plane-wave PAW code, using revPBE+D3, with spin. That is revPBE, a GGA functional, with the D3(BJ) correction for dispersion forces. DFT starts from a learned potential's guess (PET-MAD or PET-OMat) where that lies near the starting structure, and from the starting structure too where the guess goes far. A few collinear magnetic orders are tried wherever a moment survives, and the relaxation keeps the starting symmetry unless such an order lowers it. All this is at 0 K, for perfectly ordered crystals, without zero-point energy, spin–orbit coupling or a Hubbard U."}, "caution": "Some of these results are doubtful; see the notes after them.", "values": {"volume_Å3_per_atom": 15.72, "density_g_per_cm3": 3.64, "formation_energy_eV_per_atom": -1.553, "band_gap_eV": 1.29, "least_direct_gap_eV": 1.34, "magnetic_order": "antiferromagnetic", "net_spin_moment_μB_per_formula_unit": 0.0, "largest_atomic_spin_moment_μB": 2.36}, "structure": {"origin_choice": 2, "cell": {"a": 3.168, "b": 3.868, "c": 7.698}, "sites": [["Cr", "2a", 0.25, 0.25, 0.1102], ["O", "2b", 0.25, 0.75, 0.057], ["Cl", "2b", 0.25, 0.75, 0.6697]], "relaxed_in": "revPBE+D3", "starting_structure": "a calculated one from the Materials Project", "before_relaxation": {"space_group": "Pmmn", "origin_choice": 2, "cell": {"a": 3.19, "b": 3.867, "c": 7.952}, "sites": [["Cr", "2a", 0.25, 0.25, 0.106], ["O", "2b", 0.25, 0.75, 0.0522], ["Cl", "2b", 0.25, 0.75, 0.6814]]}}, "notes_on_the_results": {"notes": ["Relaxed CrOCl: space group Pmmn, 6 atoms in the primitive cell, 15.72 Å³ per atom, 3.64 g/cm³", "Neighbours: Cr has 4 O (2 at 1.98 and 2 at 2.04 Å) and 2 Cl at 2.32 Å [CrO₄Cl₂ octahedron, angles 82 to 102°]. O has 4 Cr (2 at 1.98 and 2 at 2.04 Å). Cl has 2 Cr at 2.32 Å (86° apart). The shortest Cr–Cr distance is 3.02 Å.", "The strongest bonds, judged by their lengths, form layers, and the shortest contact between those is Cl–Cl at 3.62 Å.", "Formation energy: −1.553 eV per atom, from antiferromagnetic bcc Cr (space group Im-3m), O₂ molecules and Cl₂ molecules.", "Magnetism: antiferromagnetic, with no net moment. Spins are opposed in half of the Cr–Cr pairs at 3.02 Å and in all at 3.17 Å. The spins form alternating (102) layers, 2.4 Å apart. The pairs that O bridges at over 140° are Cr–O–Cr at 3.87 Å (156°), all parallel. The moments within atomic spheres, whose radii are about 0.4 of each atom's shortest bond and so grow with it, are Cr ±2.36 μB.", "This is the lowest state found from ten collinear starts. On the structure relaxed from parallel spins, rougher runs with fewer k-points give the states these energies in meV per Cr, by the share of Cr–Cr pairs that are opposed: this order (half at 3.03 Å, none at 3.86 Å and half at 6.49 Å), −3.0; 1/4 at 3.03 Å, none at 3.86 Å and 1/4 at 6.49 Å, −2.9; parallel, 0; none at 3.03 Å, none at 3.86 Å and all at 6.49 Å, +0.1; half at 3.03 Å, all at 3.86 Å and half at 6.49 Å, +26. With each relaxed and with the full k-points, this state lies 6.9 meV per Cr below parallel spins. The list leaves out further states, from +5.9 up.", "By our own fit to the orders' energies, the couplings compete. So a non-collinear order, which this search leaves out, is likely to be lower.", "This order shifts atoms by up to 0.02 Å, which is averaged out in the structure above.", "Band gap (revPBE+D3): 1.29 eV, indirect. The least direct gap is 1.34 eV. That is in the zone of the magnetic cell, which is twice as large as the crystal's primitive cell and folds its bands."]}, "run_times": {"this_calculation": ["revPBE+D3 single point, 15 runs: from 3 s (6 atoms, 80 k-points, spin-polarised) to 7 s (24 atoms, 32 k-points, spin-polarised, light settings) on 4 vCPUs (AMD EPYC), summing to 70 s.", "revPBE+D3 relaxation, 4 runs (spin-polarised): from 6 s (6 atoms, 180 k-points, 2 steps) to 11 s (12 atoms, 50 k-points, 7 steps) on 4 vCPUs (AMD EPYC), summing to 35 s.", "revPBE+D3 relaxation, 2 runs (12 atoms, spin-polarised): 7 s (54 k-points, 7 steps) and 11 s (192 k-points, 2 steps) on 16 vCPUs (AMD EPYC).", "revPBE+D3 single point with band energies, 2 runs (12 atoms, 192 k-points, spin-polarised): 12 s (bands at 118 k-points) and 16 s (bands at 45 k-points) on 16 vCPUs (Intel Xeon).", "s-dftd3, D3 dispersion energies at several volumes (6 atoms): 1 s on 4 vCPUs (AMD EPYC).", "Together these used 19 vCPU-minutes."]}}